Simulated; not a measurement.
{"formula": "Pd3Zn2Al2", "space_group": "R-3m", "property": "electric field gradients and quadrupole couplings", "method": {"name": "r²SCAN", "program": "our DFT code", "known_error": "In our tests on 74 crystals, 83 quadrupole couplings of various elements lay typically 10% from the measured ones, and within 25% four times in five, though small ones can be far off."}, "notes": ["The gradients are for atoms at rest. Vzz is the tensor's principal value of largest size. A coupling is the size of eQVzz/h, for the isotope's tabulated quadrupole moment Q (Stone, IAEA, INDC(NDS)-0833, 2021). A site's number counts its element's sites in the structure's order."], "caution": "Some of these results are doubtful; see the notes after them.", "structure": {"cell": {"a": 4.234, "c": 20.541}, "sites": [["Pd", "3a", 0, 0, 0], ["Pd", "6c", 0, 0, 0.2568], ["Zn", "6c", 0, 0, 0.132], ["Al", "6c", 0, 0, 0.3844]], "relaxed_in": "r²SCAN", "starting_structure": "a calculated one from the Alexandria database"}, "values": {"sites": {"Pd1": {"Vzz_1e21_V_per_m2": -0.79, "asymmetry": 0.0, "isotope": "105Pd", "quadrupole_coupling_size_MHz": 12.6, "highest_NQR_line_MHz": 3.79}, "Pd2": {"Vzz_1e21_V_per_m2": -2.24, "asymmetry": 0.0, "isotope": "105Pd", "quadrupole_coupling_size_MHz": 35.7, "highest_NQR_line_MHz": 10.7}, "Zn": {"Vzz_1e21_V_per_m2": -4.45, "asymmetry": 0.0, "isotope": "67Zn", "quadrupole_coupling_size_MHz": 13.1, "highest_NQR_line_MHz": 3.94}, "Al": {"Vzz_1e21_V_per_m2": 2.71, "asymmetry": 0.0, "Vzz_axis": "along c (towards a neighbouring Pd)", "isotope": "27Al", "quadrupole_coupling_size_MHz": 9.62, "highest_NQR_line_MHz": 2.88}}}, "ground_state": {"method": "r²SCAN", "program": "our DFT code", "energy_above_hull_meV_per_atom": 68, "magnetic_order": "none"}, "notes_on_the_results": {"notes": ["By Löwdin's projections, Al's p orbital along the axis of Vzz holds 0.72 electrons, and the two across it 0.86 each on average. These counts move charge from anions to cations, so they compare only between sites with like neighbours, and to about 0.03 electron. In our tests an imbalance of under 0.2 electron followed the gradient poorly.", "The gradient at Pd1 and Pd2 is what is left of large parts that cancel. In our repeats of gradients over 0.3 × 10²¹ V/m² that passed our other checks, our DFT code's and VASP's sizes differed by over a quarter at 3 of 36 sites of Pd and 12 of 55 of Pt.", "At Pd1, Pd2 and Zn, a coarser mesh of k-points may change the gradient by up to a quarter, or by 0.04 × 10²¹ V/m² where it is small."]}, "run_times": {"this_property": ["Our DFT code, r²SCAN single point with electric field gradients (7 atoms, 4,000 k-points): 9 s on 16 vCPUs (AMD EPYC).", "Our DFT code, r²SCAN single point with electric field gradients (7 atoms, 2,048 k-points): 19 s on 4 vCPUs (AMD EPYC).", "Our DFT code, r²SCAN single point (7 atoms, 864 k-points): 20 s on 4 vCPUs (Intel Xeon).", "Together these used 5.0 vCPU-minutes."]}}